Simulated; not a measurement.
{"material": "Ta₂Ni on GaN(0001)", "family": "contacts to nitride semiconductors", "design": {"semiconductor": "GaN", "face": "(0001)", "contact": "Ta2Ni"}, "name": "Ta₂Ni on GaN(0001)", "semiconductor": "GaN", "semiconductor_face": "(0001)", "contact": "Ta2Ni", "contact_structure": "relaxed from COD 1524530", "contact_space_group": "I4/mcm", "spin": "none, so any magnetic order is left out", "terminating_element": null, "segregated_element": null, "method": "Periodic cells of alternating semiconductor and contact, each with two interfaces and its own orientation of the contact, which takes the strain. The learned potential PET-MAD chose each cell's endings and arrangement. Our DFT code then relaxed all but the semiconductor's middle in r²SCAN (PAW, 480 eV). A barrier joins r²SCAN's Fermi level to the bulk's HSE06 band edges through the electrostatic potential in that middle, with spin–orbit coupling in the valence edge. It is the named face's, and the interface energy is the mean of that face's and the opposite one's. The interface energy is against the bulk semiconductor and the strained contact, whose strain energy is the learned potential's, at the chemical potentials given, which are in the middle of any range that is left free, and against the pure element for any added atoms. That with no reservoir has each cell at the potentials that favour it least, of those that the two crystals allow. A relaxation has settled once its forces are under 0.12 eV/Å and the next step promises under 0.03 eV, or once they are under 0.35 eV/Å and two steps have gained under 0.03 eV.", "check_against_measurements": {"summary": "This method failed its comparison with measurements on such contacts. Against published electron barriers of 13 contacts on GaN and AlN, it was 1.16 eV off (root mean square), though studies of n-type and p-type layers differ by more than that among themselves. Within one study, the difference between two contacts was 1.00 eV off, which is worse than the 0.42 eV of predicting none. AlGaN₂, BN, most compounds and interface energies are unchecked. That comparison came before the search was made to favour stoichiometric faces, and a rerun of most of its cases was still worse than predicting none. The calculated gaps of GaN and AlN are 3.15 and 5.61 eV, against a measured 3.43 (Liu et al., MRS Proceedings) and 6.02 (Physical Review B 82, 075208, 2010). So these values are this method's, and aren't known to be a real contact's.", "properties": {}}, "notes": ["with one cell, the barrier is that of the arrangement found, and another search could give a different one", "on this polar face the barrier is rough, as the potential's slope in the semiconductor's middle is followed in a straight line to the face", "every interface is clean and at 0 K; the search lets the outer 3 to 4 Å of each crystal mix, which for a reactive metal can take up most or all of the contact, as that may be only 11 Å thick", "the search is short and can miss the lowest arrangement, and the barriers have no image lowering or band bending", "the k-mesh is shifted to leave out the zone's centre, so states at a band's very edge aren't sampled; a negative barrier means that the Fermi level lies in the band, and its size is rough", "VASP supplied the band edges' small steps from the k-mesh to the true extrema, and the spin–orbit shift", "in choosing the cells, any more or less N than a stoichiometric face has was priced at whichever end of the semiconductor's range of chemical potentials favours it least", "the search could add or remove outer atoms, so the element that meets the contact needn't be the one that usually ends this face"], "caution": "Some of these results are doubtful; see the notes after them.", "electron_barrier_eV": 0.92, "hole_barrier_eV": 2.23, "hse06_band_gap_eV": 3.15, "interface_energy_J_per_m2": 0.78, "interface_energy_with_no_reservoir_J_per_m2": 1.65, "values_are": "means over the cells", "cells_without_a_result": 0, "barrier_standard_error_eV": 0.27, "barrier_standard_error_is": "from the 0.27 eV by which such a contact's cells usually scatter", "chemical_potentials_against_the_elements_eV": {"Ga": -0.65, "N": -0.65, "Ta": -0.19, "Ni": -0.38}, "cells": [{"contact_face": "(110)", "contact_strains_percent": [0.6, -3.6], "area_angstrom2": 61.6, "formula": "Ga56N64Ni18Ta44", "electron_barrier_eV": 0.92, "hole_barrier_eV": 2.23, "interface_energy_J_per_m2": 0.78, "rough_electron_barrier_at_the_opposite_face_eV": 0.87, "depth_of_the_deepest_atom_whose_bonding_differs_from_the_bulks_angstrom": 5.2, "k_mesh": [4, 4, 1], "largest_force_eV_per_angstrom": 0.105, "relaxation_settled": true, "thickest_mixed_layer_angstrom": 1.2, "contact_atoms": 62, "contact_atoms_over_3.6_angstrom_from_the_semiconductors": 32, "structure_from_the_learned_potential": {"lattice_angstrom": [[-1.594, 8.284, 0.0], [-6.377, -5.523, 0.0], [-0.558, 4.282, 37.609]], "species": ["Ta", "Ta", "Ta", "Ni", "Ni", "Ni", "Ni", "Ni", "Ni", "Ta", "Ta", "Ta", "N", "N", "Ta", "Ta", "Ta", "Ta", "N", "Ta", "N", "N", "N", "N", "N", "Ga", "Ga", "Ga", "Ga", "Ga", "Ga", "Ga", "N", "N", "N", "N", "N", "N", "N", "Ga", "Ga", "Ga", "Ga", "Ga", "Ga", "Ga", "N", "N", "N", "N", "N", "N", "N", "Ga", "Ga", "Ga", "Ga", "Ga", "Ga", "Ga", "N", "N", "N", "N", "N", "N", "N", "Ga", "Ga", "Ga", "Ga", "Ga", "Ga", "Ga", "N", "N", "N", "N", "N", "N", "N", "Ga", "Ga", "Ga", "Ga", "Ga", "Ga", "Ga", "N", "N", "N", "N", "N", "N", "N", "Ga", "Ga", "Ga", "Ga", "Ga", "Ga", "Ga", "N", "N", "N", "N", "N", "N", "N", "Ga", "Ga", "Ga", "Ga", "Ga", "Ga", "Ga", "Ga", "Ga", "N", "N", "N", "N", "Ga", "Ga", "N", "Ga", "Ga", "N", "N", "Ga", "N", "N", "N", "N", "Ta", "Ta", "N", "Ta", "N", "N", "Ta", "Ta", "Ta", "Ta", "Ta", "Ta", "Ta", "Ta", "Ta", "Ni", "Ni", "Ni", "Ni", "Ni", "Ni", "Ta", "Ta", "Ta", "Ta", "Ta", "Ta", "Ta", "Ta", "Ta", "Ta", "Ta", "Ta", "Ni", "Ni", "Ni", "Ni", "Ni", "Ni", "Ta", "Ta", "Ta", "Ta", "Ta", "Ta", "Ta", "Ta", "Ta"], "cartesian_positions_angstrom": [[-2.814, 5.681, -15.642], [-6.105, -3.399, -15.492], [-4.469, 1.188, -15.498], [-6.109, 3.033, -14.665], [-2.814, -0.782, -14.723], [-0.49, -0.33, -14.68], [-5.215, -1.099, -14.616], [-3.698, 3.589, -14.568], [-1.273, 4.024, -14.438], [-2.186, 1.649, -13.933], [-3.785, -2.981, -13.716], [-6.687, 0.746, -13.716], [-6.74, -3.083, -13.442], [-1.687, -0.169, -12.958], [-2.927, 6.067, -12.794], [-4.733, 2.506, -12.549], [-6.045, -4.813, -12.479], [-3.818, -0.192, -12.438], [-5.943, 4.543, -11.928], [-6.247, -1.645, -12.047], [-5.717, 0.648, -11.85], [-3.155, 5.603, -10.777], [-6.298, -5.53, -10.588], [-3.182, -0.051, -10.496], [-4.537, 2.745, -10.526], [-4.738, 4.613, -10.231], [-6.24, 1.868, -10.11], [-1.557, 4.562, -10.126], [-6.669, -3.554, -10.017], [-1.539, -0.903, -9.982], [-2.958, 1.813, -9.946], [-4.789, -1.051, -9.912], [-6.35, 1.798, -8.169], [-1.613, 4.601, -8.151], [-6.385, -3.658, -8.094], [-1.576, -0.922, -8.064], [-4.818, 4.638, -8.228], [-4.776, -0.922, -8.024], [-3.165, 1.836, -8.008], [-7.945, 2.759, -7.481], [-4.772, 2.775, -7.505], [-6.398, -0.009, -7.448], [-3.167, 0.003, -7.41], [-3.207, 5.516, -7.482], [-4.782, -2.78, -7.441], [-1.594, 2.781, -7.406], [-4.779, -2.768, -5.509], [-6.383, 0.004, -5.514], [-3.186, -0.004, -5.481], [-4.789, 2.773, -5.545], [0.011, 0.0, -5.532], [-1.586, 2.771, -5.482], [-3.193, 5.513, -5.534], [-6.373, -3.687, -4.857], [-1.597, 4.61, -4.854], [-4.785, -0.922, -4.859], [-6.37, 1.848, -4.866], [-1.585, -0.925, -4.867], [-3.194, 1.848, -4.865], [-4.78, 4.599, -4.86], [-6.377, -3.682, -2.917], [-1.594, 4.602, -2.917], [-4.783, -0.92, -2.917], [-6.377, 1.841, -2.917], [-1.594, -0.92, -2.917], [-3.188, 1.841, -2.917], [-4.783, 4.602, -2.917], [-4.783, -2.761, -2.277], [-6.377, 0.0, -2.277], [-3.188, 0.0, -2.277], [-4.783, 2.761, -2.277], [0.0, 0.0, -2.277], [-1.594, 2.761, -2.277], [-3.188, 5.522, -2.277], [-4.783, -2.761, -0.32], [-6.377, 0.0, -0.32], [-3.188, 0.0, -0.32], [-4.783, 2.761, -0.32], [0.0, 0.0, -0.32], [-1.594, 2.761, -0.32], [-3.188, 5.522, -0.32], [-6.377, -3.682, 0.32], [-1.594, 4.602, 0.32], [-4.783, -0.92, 0.32], [-6.377, 1.841, 0.32], [-1.594, -0.92, 0.32], [-3.188, 1.841, 0.32], [-4.783, 4.602, 0.32], [-6.377, -3.682, 2.277], [-1.594, 4.602, 2.277], [-4.783, -0.92, 2.277], [-6.377, 1.841, 2.277], [-1.594, -0.92, 2.277], [-3.188, 1.841, 2.277], [-4.783, 4.602, 2.277], [-4.783, -2.761, 2.917], [-6.377, 0.0, 2.917], [-3.188, 0.0, 2.917], [-4.783, 2.761, 2.917], [0.0, 0.0, 2.917], [-1.594, 2.761, 2.917], [-3.188, 5.522, 2.917], [-4.763, -2.775, 4.907], [-6.372, 0.016, 4.91], [-3.211, 0.009, 4.887], [-4.793, 2.763, 4.912], [-0.016, -0.033, 4.906], [-1.542, 2.795, 4.803], [-3.226, 5.512, 4.898], [-6.368, -3.697, 5.447], [-1.607, 4.627, 5.461], [-4.79, -0.933, 5.517], [-6.374, 1.845, 5.548], [-1.642, -0.934, 5.516], [-3.158, 1.867, 5.501], [-4.79, 4.584, 5.603], [-6.47, -0.146, 8.154], [-1.984, 2.571, 7.505], [-1.685, 4.504, 7.438], [-6.542, -3.729, 7.421], [-1.709, -0.979, 7.488], [-4.874, -1.014, 7.505], [-0.152, -0.009, 8.042], [-3.331, -0.257, 8.304], [-6.434, 1.835, 7.615], [-3.144, 5.49, 8.217], [-5.037, -2.841, 8.202], [-4.843, 4.572, 7.668], [-3.278, 1.704, 8.744], [-4.899, 2.777, 8.429], [-0.34, 0.063, 10.06], [-2.776, 5.62, 10.182], [-3.158, -0.69, 10.257], [-5.379, -2.837, 10.168], [-2.032, 1.232, 10.316], [-6.82, 1.329, 10.3], [-5.427, 3.122, 10.292], [-3.374, -2.816, 10.604], [-2.087, 2.86, 11.388], [-6.42, -0.224, 11.459], [-5.486, -4.68, 11.681], [-1.409, -0.974, 11.688], [-4.191, -0.05, 11.943], [-4.298, 2.658, 11.908], [-2.321, 4.738, 11.998], [-6.082, -2.131, 11.953], [-1.824, 1.71, 13.21], [-6.627, 0.904, 13.269], [-3.415, -2.839, 13.279], [-2.65, -0.534, 14.036], [-5.797, 3.146, 14.025], [-1.033, 4.056, 14.158], [-0.245, -0.067, 14.007], [-3.4, 3.633, 14.133], [-5.045, -1.03, 14.142], [-2.621, 5.952, 14.894], [-4.221, 1.306, 14.873], [-5.824, -3.34, 14.88], [-6.87, 2.189, 16.278], [-2.092, 3.083, 16.302], [-3.678, -1.499, 16.298], [-1.577, 0.427, 16.276], [-4.771, 4.113, 16.292], [-6.357, -0.463, 16.306], [-5.811, -3.304, 17.686], [-2.628, 5.917, 17.701], [-4.231, 1.306, 17.687], [-0.234, -0.078, 18.512], [-3.429, 3.611, 18.51], [-5.022, -0.997, 18.509], [-5.817, 3.148, 18.513], [-1.033, 4.069, 18.51], [-2.63, -0.538, 18.511], [-6.62, 0.85, 19.326], [-1.827, 1.756, 19.278], [-3.428, -2.833, 19.332], [-4.482, 2.644, 20.734], [-6.08, -1.962, 20.736], [-1.3, -1.03, 20.754], [-5.537, -4.645, 20.746], [-2.375, 4.603, 20.721], [-3.983, -0.039, 20.726]]}, "structure_relaxed_in_r2scan": {"lattice_angstrom": [[-1.594, 8.284, 0.0], [-6.377, -5.523, 0.0], [-0.528, 4.338, 37.779]], "species": ["Ta", "Ta", "Ta", "Ni", "Ni", "Ni", "Ni", "Ni", "Ni", "Ta", "Ta", "Ta", "N", "N", "Ta", "Ta", "Ta", "Ta", "N", "Ta", "N", "N", "N", "N", "N", "Ga", "Ga", "Ga", "Ga", "Ga", "Ga", "Ga", "N", "N", "N", "N", "N", "N", "N", "Ga", "Ga", "Ga", "Ga", "Ga", "Ga", "Ga", "N", "N", "N", "N", "N", "N", "N", "Ga", "Ga", "Ga", "Ga", "Ga", "Ga", "Ga", "N", "N", "N", "N", "N", "N", "N", "Ga", "Ga", "Ga", "Ga", "Ga", "Ga", "Ga", "N", "N", "N", "N", "N", "N", "N", "Ga", "Ga", "Ga", "Ga", "Ga", "Ga", "Ga", "N", "N", "N", "N", "N", "N", "N", "Ga", "Ga", "Ga", "Ga", "Ga", "Ga", "Ga", "N", "N", "N", "N", "N", "N", "N", "Ga", "Ga", "Ga", "Ga", "Ga", "Ga", "Ga", "Ga", "Ga", "N", "N", "N", "N", "Ga", "Ga", "N", "Ga", "Ga", "N", "N", "Ga", "N", "N", "N", "N", "Ta", "Ta", "N", "Ta", "N", "N", "Ta", "Ta", "Ta", "Ta", "Ta", "Ta", "Ta", "Ta", "Ta", "Ni", "Ni", "Ni", "Ni", "Ni", "Ni", "Ta", "Ta", "Ta", "Ta", "Ta", "Ta", "Ta", "Ta", "Ta", "Ta", "Ta", "Ta", "Ni", "Ni", "Ni", "Ni", "Ni", "Ni", "Ta", "Ta", "Ta", "Ta", "Ta", "Ta", "Ta", "Ta", "Ta"], "cartesian_positions_angstrom": [[-2.851, 5.645, -15.699], [-6.115, -3.425, -15.53], [-4.434, 1.165, -15.652], [-6.123, 3.029, -14.746], [-2.837, -0.808, -14.833], [-0.526, -0.324, -14.768], [-5.198, -1.162, -14.752], [-3.728, 3.516, -14.65], [-1.265, 3.97, -14.544], [-2.212, 1.618, -13.995], [-3.758, -3.015, -13.741], [-6.745, 0.723, -14.014], [-6.824, -3.1, -13.375], [-1.635, -0.161, -12.955], [-2.892, 6.063, -12.849], [-4.82, 2.397, -12.579], [-6.029, -4.828, -12.535], [-3.688, -0.312, -12.427], [-5.805, 4.357, -11.984], [-6.276, -1.538, -12.181], [-5.573, 0.55, -12.319], [-3.156, 5.568, -10.797], [-6.287, -5.552, -10.623], [-3.175, -0.106, -10.5], [-4.572, 2.59, -10.543], [-4.717, 4.512, -10.265], [-6.293, 1.793, -9.981], [-1.495, 4.682, -10.153], [-6.726, -3.516, -10.07], [-1.526, -0.936, -9.991], [-2.929, 1.771, -9.963], [-4.89, -0.974, -9.969], [-6.367, 1.836, -8.043], [-1.603, 4.609, -8.152], [-6.391, -3.661, -8.119], [-1.577, -0.929, -8.065], [-4.801, 4.615, -8.228], [-4.79, -0.927, -8.052], [-3.169, 1.832, -8.004], [-7.966, 2.781, -7.464], [-4.765, 2.779, -7.484], [-6.397, -0.007, -7.435], [-3.182, -0.01, -7.437], [-3.204, 5.505, -7.498], [-4.782, -2.786, -7.485], [-1.589, 2.782, -7.43], [-4.778, -2.773, -5.525], [-6.381, -0.003, -5.492], [-3.19, -0.006, -5.489], [-4.778, 2.773, -5.518], [-0.001, 0.008, -5.509], [-1.586, 2.774, -5.488], [-3.194, 5.515, -5.531], [-6.373, -3.68, -4.865], [-1.601, 4.609, -4.861], [-4.784, -0.932, -4.87], [-6.374, 1.849, -4.876], [-1.592, -0.925, -4.874], [-3.188, 1.843, -4.873], [-4.781, 4.602, -4.868], [-6.377, -3.682, -2.917], [-1.594, 4.602, -2.917], [-4.783, -0.92, -2.917], [-6.377, 1.841, -2.917], [-1.594, -0.92, -2.917], [-3.188, 1.841, -2.917], [-4.783, 4.602, -2.917], [-4.783, -2.761, -2.277], [-6.377, 0.0, -2.277], [-3.188, 0.0, -2.277], [-4.783, 2.761, -2.277], [0.0, 0.0, -2.277], [-1.594, 2.761, -2.277], [-3.188, 5.522, -2.277], [-4.783, -2.761, -0.32], [-6.377, 0.0, -0.32], [-3.188, 0.0, -0.32], [-4.783, 2.761, -0.32], [0.0, 0.0, -0.32], [-1.594, 2.761, -0.32], [-3.188, 5.522, -0.32], [-6.377, -3.682, 0.32], [-1.594, 4.602, 0.32], [-4.783, -0.92, 0.32], [-6.377, 1.841, 0.32], [-1.594, -0.92, 0.32], [-3.188, 1.841, 0.32], [-4.783, 4.602, 0.32], [-6.377, -3.682, 2.277], [-1.594, 4.602, 2.277], [-4.783, -0.92, 2.277], [-6.377, 1.841, 2.277], [-1.594, -0.92, 2.277], [-3.188, 1.841, 2.277], [-4.783, 4.602, 2.277], [-4.783, -2.761, 2.917], [-6.377, 0.0, 2.917], [-3.188, 0.0, 2.917], [-4.783, 2.761, 2.917], [0.0, 0.0, 2.917], [-1.594, 2.761, 2.917], [-3.188, 5.522, 2.917], [-4.762, -2.776, 4.897], [-6.37, 0.016, 4.89], [-3.208, 0.004, 4.876], [-4.791, 2.77, 4.889], [-0.017, -0.027, 4.887], [-1.531, 2.801, 4.788], [-3.22, 5.511, 4.891], [-6.373, -3.694, 5.453], [-1.599, 4.621, 5.475], [-4.792, -0.932, 5.524], [-6.369, 1.848, 5.546], [-1.638, -0.933, 5.52], [-3.154, 1.873, 5.52], [-4.788, 4.582, 5.607], [-6.466, -0.134, 8.212], [-1.99, 2.565, 7.519], [-1.676, 4.502, 7.436], [-6.539, -3.729, 7.42], [-1.694, -0.972, 7.493], [-4.872, -1.014, 7.497], [-0.12, -0.014, 8.053], [-3.328, -0.25, 8.289], [-6.423, 1.851, 7.542], [-3.139, 5.484, 8.208], [-5.037, -2.835, 8.214], [-4.85, 4.572, 7.666], [-3.257, 1.705, 8.787], [-4.901, 2.753, 8.409], [-0.314, 0.051, 10.092], [-2.822, 5.589, 10.184], [-3.144, -0.701, 10.285], [-5.347, -2.871, 10.193], [-2.051, 1.177, 10.331], [-6.778, 1.332, 10.377], [-5.426, 3.072, 10.302], [-3.365, -2.827, 10.623], [-2.128, 2.842, 11.345], [-6.382, -0.284, 11.438], [-5.485, -4.692, 11.719], [-1.391, -1.012, 11.726], [-4.193, -0.074, 11.962], [-4.266, 2.642, 11.908], [-2.262, 4.72, 11.965], [-6.035, -2.164, 11.999], [-1.809, 1.691, 13.24], [-6.599, 0.911, 13.283], [-3.393, -2.858, 13.32], [-2.621, -0.552, 14.082], [-5.78, 3.142, 14.067], [-1.02, 4.048, 14.172], [-0.224, -0.081, 14.065], [-3.377, 3.633, 14.152], [-5.02, -1.037, 14.185], [-2.576, 5.931, 14.953], [-4.189, 1.3, 14.885], [-5.834, -3.33, 14.935], [-6.85, 2.195, 16.33], [-2.078, 3.083, 16.356], [-3.678, -1.515, 16.362], [-1.558, 0.42, 16.338], [-4.733, 4.124, 16.346], [-6.333, -0.472, 16.347], [-5.802, -3.295, 17.743], [-2.609, 5.92, 17.768], [-4.216, 1.305, 17.731], [-0.211, -0.075, 18.578], [-3.41, 3.612, 18.576], [-5.012, -0.983, 18.583], [-5.804, 3.146, 18.568], [-1.018, 4.084, 18.563], [-2.619, -0.525, 18.586], [-6.598, 0.857, 19.433], [-1.808, 1.768, 19.356], [-3.417, -2.829, 19.376], [-4.468, 2.653, 20.802], [-6.105, -1.952, 20.82], [-1.286, -1.025, 20.83], [-5.524, -4.63, 20.842], [-2.364, 4.618, 20.783], [-3.988, -0.023, 20.839]]}}], "notes_on_the_results": {"notes": ["in cell 1 one or more of the contact's atoms have at least four N neighbours, as in their nitride, which the mixed layer's thickness can miss; the barrier is that of this reacted interface", "in cell 1 the two interfaces together hold much more N than the semiconductor's formula gives, as the search could add and remove atoms; a real contact with less N to draw on could have another barrier", "the search could add or remove atoms at the chemical potentials given, as if from a reservoir, and the interface energy includes what that gained; had the two crystals been their only source, with pure elements left over, the same cells would give 1.65 J/m², or less if those elements reacted in turn"]}, "run_times": ["structure search with the learned potential PET-MAD, 2 runs (182 to 209 atoms): 1,129 to 1,327 s each on 16 vCPUs (AMD EPYC).", "r²SCAN relaxation in our DFT code (182 atoms): 485 s on 16 vCPUs (AMD EPYC).", "r²SCAN single point in our DFT code (182 atoms): 2,581 s on 16 vCPUs (AMD EPYC)."]}